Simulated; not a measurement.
{"formula": "LiGd2RuO6", "space_group": "P2_1/c", "property": "orbital make-up of the electronic states", "method": {"name": "r²SCAN, with Löwdin's projections of the states", "program": "our DFT code", "known_error": "In our tests on 61 crystals, our DFT code and VASP agreed within 0.05 eV on a centre and 1 point on a share nine times in ten, but another choice of orbitals often changes a share by 10 to 60% of itself, and typically moves a centre by 0.1 eV, or by 0.3 for an early metal's d and 0.7 for a metal's p."}, "notes": ["Our DFT code projects the states on free atoms' orbitals, made orthogonal by Löwdin's method, and our own script averages over energy, so counts and shares are approximate.", "A shell's centre is the mean energy of the middle 80% of its filled states, over all its element's atoms, and its marks are the means around their 10% and 90% points. Its count includes its share of the bonds, so a formally empty shell has one too.", "What a shell has below the lowest energy that is counted, as in the 2s bands of N, O and F, is left out, so its count can be short.", "r²SCAN puts Gd's filled 4f states about 3 eV too high, and its empty ones too low.", "Energies are from the valence-band top, and states are counted down to −12 eV. A shell may have gaps between its marks, so its centre is a mean and needn't be a level. Weight in a distant band can pull a mark far out, and the centre too.", "The shares of the highest filled and the lowest empty state are means over any states that are degenerate with them. Those within 0.3 eV can differ, since a flatter band nearby can outweigh that state.", "The rest of the states lies in shells that aren't named, such as most elements' outer s, or in no orbital, as between the atoms. Most metals' empty p shells aren't projected on, so their neighbours' counts and shares take in part of that weight.", "The d shell of Gd is wide enough to take in part of the neighbours' states, so its weight in the filled states can be too high.", "These states are calculated without spin–orbit coupling, which would split Gd 4f.", "The remaining notes are on the crystal's structure and ground state.", "r²SCAN can choose the wrong magnetic order, or give one to a crystal that really has none."], "caution": "The crystal's structure or ground state is in some doubt; see the notes after the results.", "values": {"filled_shells": {"Gd 5d": {"electrons_per_atom": 1.2, "centre_eV": -3.3, "lower_mark_eV": -5.4, "upper_mark_eV": -1.3}, "Gd 4f": {"electrons_per_atom": 7.1, "centre_eV": -2.93, "lower_mark_eV": -3.3, "upper_mark_eV": -2.3}, "Ru 4d": {"electrons_per_atom": 5.6, "centre_eV": -4.23, "lower_mark_eV": -5.8, "upper_mark_eV": -0.3}, "O 2p": {"electrons_per_atom": 4.9, "centre_eV": -2.7, "lower_mark_eV": -5.2, "upper_mark_eV": -0.9}}, "shares_within_0.3_eV_of_the_valence_band_top_percent": {"O 2p": 56, "Ru 4d": 37, "Gd 5d": 3, "Gd 4f": 1, "the rest": 3}, "shares_within_0.3_eV_of_the_conduction_band_bottom_percent": {"Ru 4d": 62, "O 2p": 30, "Gd 5d": 4, "Gd 4f": 1, "the rest": 3}, "shares_of_the_highest_filled_state_percent": {"O 2p": 59, "Ru 4d": 36, "Gd 5d": 3, "Gd 4f": 1, "the rest": 2}, "shares_of_the_lowest_empty_state_percent": {"Ru 4d": 64, "O 2p": 27, "Gd 5d": 4, "Gd 4f": 1, "the rest": 4}}, "structure": {"cell": {"a": 5.321, "b": 5.72, "c": 9.21, "beta": 124.69}, "sites": [["Li", "2a", 0, 0, 0], ["Gd", "4e", 0.2296, 0.0769, 0.7488], ["Ru", "2d", 0.5, 0, 0.5], ["O", "4e", 0.1478, 0.1812, 0.4488], ["O", "4e", 0.2668, 0.7083, 0.442], ["O", "4e", 0.3646, 0.0365, 0.2555]], "relaxed_in": "r²SCAN", "starting_structure": "a calculated one from the Materials Project"}, "ground_state": {"method": "r²SCAN", "program": "our DFT code", "energy_above_hull_meV_per_atom": 0, "magnetic_order": "antiferromagnetic"}, "notes_on_the_results": {"notes": ["The remaining notes are on the crystal's structure and ground state.", "Without a U, the gap in r²SCAN of a compound with moments on an open d shell can be several times too narrow.", "The ground state leaves out spin–orbit coupling, which is strong on Ru, and can change or remove the moments, and with them the order and any gap."]}, "run_times": {"this_property": ["Our DFT code, r²SCAN single point with density of states (40 atoms, 45 k-points, 490-point k-mesh for the density of states, spin-polarised): 6.2 min on 16 vCPUs (Intel Xeon)."]}}